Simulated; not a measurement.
{"fragment": "CCH2CH2CCCHCHC", "formula": "C8H6", "covered_by": "N*, 4 in the cell, or 3.9 a nm²", "face": "Ir(111)", "about": "Part of a network of reactions for the thermal atomic layer deposition of Ir on itself. The slab was cut from the crystal at rev-vdW-DF2's lattice (a = 3.859 Å), and is 11.1 Å thick, with its lowest 67% of atoms held. In rev-vdW-DF2's tests of this slab with Cl, CO and an adatom, a finer k-mesh than the energies' moved an energy of adsorption by up to 0.02 eV (1.0%), a wider cell (where the site was the same) by 0.05 eV (2.3%), and more held layers by 0.06 eV (2.9%), where the percentages are of those energies' mean size.", "method": "Plane-wave PAW DFT in our DFT code. rev-vdW-DF2 made the structures and vibrations, from starts that learned potentials proposed, and r²SCAN+rVV10, optB88-vdW and RPBE are single points on those structures. optB88-vdW is close kin to rev-vdW-DF2, so their agreement shows little. RPBE has no dispersion, so it binds large fragments too weakly, to the slab and to each other. A star marks what is adsorbed. Energies are electronic, with no zero-point energy unless they say so. PET-MAD ran with D3 dispersion. The slab is Ir96, with its lowest 64 atoms held, in a cell of 1.03 nm² by 27.5 Å, with a dipole correction. Its k-mesh is 2×2 shifted for structures and 3×3 shifted for energies, which are extrapolated from a Gaussian smearing of 0.2 eV. Each energy had a search for lower electronic states. rev-vdW-DF2's also tested for a magnet, and the other methods have spin only where it found one. In a bond or a structure the slab's atoms are marked (s) and the layer's (l), and z is from the slab's highest atom under the layer alone. Atoms count as bonded within 1.22 times the sum of their covalent radii plus 0.1 Å, and hollows of different stacking aren't told apart. Wavenumbers are with the slab held still, so by the reduced mass the stretch of a bond to one of its atoms is too low, by up to about half where that atom is much the lighter. The layer is held still too, so the stretch of a heavy atom's bond to one of its light atoms can be several times too low. The layer's copies are spectators, and whatever the equation names is added to them. Every structure has that same count, which stay whole on the slab but are arranged anew, and its energy is taken against the layer alone, as its own search arranged it, which needn't be the lowest way. What is added can squeeze the spectators into the rest of a small cell, which can cost more than on a wide face at this coverage. Only a metal atom that is added, bare or in a complex, may bond to spectators, and not if one of its ligands is their like. Any other bond to one counts as another species, and so as another step. Whether such a layer would form, or last at a process's temperature, isn't tested here.", "the_layer_alone_in_rev-vdW-DF2": {"copies_by_their_bonds": {"N to 3 Ir": 4}}, "known_errors": ["Against 9 binding energies of H, O and small molecules on Ru, Rh and Ir, derived from measurements, the mean absolute error was 0.33 eV (29% of the mean size) in rev-vdW-DF2, 0.49 (43%) in r²SCAN+rVV10, 0.33 (29%) in optB88-vdW and 0.29 (25%) in RPBE. In rev-vdW-DF2, all of them were too strong. RPBE's error is mostly that of NH₃ and two alkanes, which it binds too weakly or not at all. In rev-vdW-DF2, 7 differences between them of over 0.2 eV (0.61 on average) were 25% off, and 100% had the right sign. So rev-vdW-DF2 missed our pass mark (0.2 eV and 25%, with differences under 50% off and 85% right in sign). Trends between faces are barely tested. No measured case had a halogen, a precursor or a large ligand, or was on Mo or a compound.", "That check is of clean faces. Among spectators only two values were checked, water's binding among O on Ru and CO's barrier to burning among O on Rh (with 0.44 of a layer, against the measured 0.5), and the mean absolute error was 0.18 eV (20% of the mean size) in rev-vdW-DF2, 0.33 (37%) in r²SCAN+rVV10, 0.18 (21%) in optB88-vdW and 0.27 (30%) in RPBE. These are too few for a pass.", "A lower arrangement may exist. A fragment that is no step's reactant has seldom had such a start.", "Of 161 random states and tops on covered faces, a search twice as long from another seed found one lower by over 0.1 eV for 29 (18%), by 1.12 eV at most, and only a higher one for 25. It found one for 1 of the 2 that had none.", "In 14 random cases with no spin in the narrower cells, VASP's r²SCAN+rVV10 gave the saddles' heights over their two ends within 0.008 eV of this program's on average (1.0% of their mean size), and 0.04 eV at worst."], "search": "The learned potential PET-MAD relaxed 72 starts, and then 32 changes to the lowest. Some were set aside, as it bonded to a spectator (11 starts); it broke up (6 starts). Another learned potential relaxed the lowest again. DFT relaxed 5 of the proposed structures.", "reaction": "8 CH4(g) → CCH2CH2CCCHCHC* + 13 H2(g)", "its_energy_eV": {"covered": {"rev-vdW-DF2": 7.99, "r²SCAN+rVV10": 8.85, "optB88-vdW": 8.17, "RPBE": 10.82, "range": "2.83 eV, 32% of their mean size (0.86 eV without RPBE)", "signs": "agree"}, "clean": {"rev-vdW-DF2": 6.73, "r²SCAN+rVV10": 7.51, "optB88-vdW": 6.93, "RPBE": 9.45}}, "rise_from_the_clean_face_eV": {"rev-vdW-DF2": 1.26, "r²SCAN+rVV10": 1.34, "optB88-vdW": 1.25, "RPBE": 1.37, "range": "0.12 eV, 9% of their mean size (0.09 eV without RPBE)", "signs": "agree"}, "in_rev-vdW-DF2": {"bonded": "C to 3 Ir (×2); C to 1 Ir; C to 2 Ir", "bonded_on_the_clean_face": "C to 3 Ir (×2); C to 1 Ir; C to 2 Ir", "bonds_to_the_slab_Å": {"C1–Ir(s)": [2.0, 2.04, 2.06], "C6–Ir(s)": [2.01], "C7–Ir(s)": [2.1, 2.24], "C14–Ir(s)": [2.0, 2.02, 2.07]}, "own_bonds_Å": {"C1–C2": 1.43, "C2–C4": 1.38, "C4–C6": 1.42, "C6–C7": 1.4, "C7–C8": 1.52, "C8–C11": 1.56, "C11–C14": 1.5}, "bader_charge_e": -0.61, "bader_charges_e": {"C1": -0.34, "C2": 0.03, "C4": 0.01, "C6": -0.13, "C7": -0.19, "C8": 0.05, "C11": 0.06, "C14": -0.34}, "work_function_eV": {"the_layer_alone": 5.93, "with_it": 4.64}, "wavenumbers_cm-1": "106 160 196 205 281 311 403 416 429 464 468 471 524 577 611 670 726 761 818 885 893 936 981 1061 1080 1103 1123 1141 1146 1240 1267 1325 1401 1421 1430 1442 2918 2942 2971 2997 3070 3095", "to_the_nearest_spectators_Å": ["H9–N(l) 2.58", "C1–N(l) 2.89", "C14–N(l) 3.05"], "structure_Å": "C1 0.00 0.00 1.30; C2 0.27 -0.08 2.71; H3 -0.44 0.32 3.44; C4 1.46 -0.68 3.02; H5 1.82 -0.82 4.04; C6 2.18 -1.16 1.89; C7 3.30 -1.97 1.73; C8 3.89 -2.85 2.82; H9 4.96 -3.03 2.65; H10 3.77 -2.39 3.82; C11 3.12 -4.21 2.75; H12 3.63 -4.99 3.34; H13 2.10 -4.08 3.16; C14 2.99 -4.61 1.31; Ir(s) 1.43 -0.80 0.06; Ir(s) 0.04 1.63 0.07; Ir(s) -1.28 -0.76 -0.04; Ir(s) 2.87 -3.07 -0.01; Ir(s) 4.15 -0.77 0.03; Ir(s) 4.21 -5.46 -0.03; Ir(s) 1.49 -5.48 0.18; N(l) 6.92 -2.36 1.12; N(l) 1.56 2.43 1.16; N(l) -0.06 -4.62 1.22"}, "run_times": ["a search for a fragment's layers with the learned potential PET-MAD (116 atoms): 1,474 s on 16 vCPUs (AMD EPYC).", "anneals by molecular dynamics, and relaxations with a learned potential, and not DFT (100 atoms): 90 s on one shared H100.", "relaxations with a learned potential, and not DFT, 2 runs (100 to 114 atoms): 1 s each on one shared H100.", "rev-vdW-DF2 relaxation of a slab in our DFT code, 10 runs (100 to 114 atoms): 60 to 217 s each on 16 vCPUs (AMD EPYC, Intel Xeon).", "rev-vdW-DF2 single point on a slab in our DFT code, with a search for lower electronic states, 3 runs (100 to 114 atoms): 98 to 687 s each on 16 vCPUs (AMD EPYC, Intel Xeon).", "a search for a fragment's poses with the learned potential PET-MAD (110 atoms): 901 s on 16 vCPUs (AMD EPYC).", "a search for a fragment's poses among spectators with the learned potential PET-MAD (114 atoms): 555 s on 16 vCPUs (Intel Xeon).", "r²SCAN+rVV10 single point on a slab in our DFT code, with a search for lower electronic states, 2 runs (100 to 114 atoms): 194 to 273 s each on 16 vCPUs (AMD EPYC).", "optB88-vdW single point on a slab in our DFT code, with a search for lower electronic states, 2 runs (100 to 114 atoms): 56 to 82 s each on 16 vCPUs (AMD EPYC).", "RPBE single point on a slab in our DFT code, with a search for lower electronic states, 2 runs (100 to 114 atoms): 61 to 67 s each on 16 vCPUs (AMD EPYC).", "rev-vdW-DF2 force constants of an adsorbate by finite differences in our DFT code, 3 runs (114 atoms): 685 to 2,284 s each on 16 vCPUs (AMD EPYC, Intel Xeon)."]}